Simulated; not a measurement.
{"formula": "Cs2CuBr4", "space_group": "Pnma", "property": "magnetic ordering temperature, exchange couplings and magnons", "method": {"name": "r²SCAN+U+rVV10 (U = 3 eV on Cu) fit to collinear orders' energies, with a classical Monte Carlo", "program": "The DFT code and UppASD 6.0.2", "known_error": "Our tests had too few crystals with such spins to give its error."}, "notes": ["These values belong to the calculated collinear order, which may well not be the real one, and another order would have others.", "The couplings are from the energies of collinear orders, with the relaxed crystal held. 12 runs were made, in cells of up to 56 atoms. The k-meshes have 12 to 24 points.", "Without a U, this fit gave KCuF₃ five times its measured temperature, so with spins on Cu its temperatures may be far too high.", "The Curie–Weiss temperature is much rougher than an ordering temperature, and can have the wrong sign where couplings compete.", "A coupling's neighbours are the number of such pairs that an atom of its first site has, on average.", "With the same couplings, quantum spins S would have mean-field and Curie–Weiss temperatures (S + 1)/S times as large as these classical ones.", "With a U the couplings and magnons may still be too strong. Classical spins order too low, which can hide that in the temperature.", "The remaining notes are on the crystal's structure and ground state.", "In our tests on five chlorides and bromides, the gap in r²SCAN with a U was up to 1.5 eV too narrow.", "r²SCAN+U+rVV10 can choose the wrong magnetic order, or give one to a crystal that really has none."], "caution": "Some of these results are doubtful; see the notes after them.", "structure": {"cell": {"a": 10.092, "b": 7.851, "c": 12.76}, "sites": [["Cs", "4c", 0.0067, 0.25, 0.1657], ["Cs", "4c", 0.1265, 0.25, 0.6076], ["Cu", "4c", 0.2299, 0.25, 0.9196], ["Br", "4c", -0.0026, 0.25, 0.8799], ["Br", "4c", 0.3474, 0.25, 0.0817], ["Br", "8d", 0.2028, 0.0183, 0.3552]], "relaxed_in": "r²SCAN+U+rVV10 (U = 3 eV on Cu)", "starting_structure": "a measured one from the Crystallography Open Database"}, "values": {"neel_temperature_K": null, "mean_field_temperature_K": null, "curie_weiss_temperature_K": -10, "model_keeps_the_order": null, "magnon_bandwidth_meV": null, "mean_spins_with_what_they_induce_μB": {"Cu": 1.0}, "chief_couplings": [{"pair": "Cu–Cu", "distance_Å": 7.5, "neighbours": 4, "spins": "half opposed", "J_meV": -0.32}, {"pair": "Cu–Cu", "distance_Å": 7.85, "neighbours": 2, "spins": "opposed", "J_meV": -0.67}]}, "measured": ["The measured Néel temperature is 1.4 K (quoted by van Well et al., arXiv:2002.11202, 2020)."], "ground_state": {"method": "r²SCAN+U+rVV10", "program": "dft", "energy_above_hull_meV_per_atom": 5, "magnetic_order": "antiferromagnetic"}, "notes_on_the_results": {"notes": ["They are fitted to E = −Σ J e·e over pairs of unit vectors, so a positive J favours parallel spins. There are 5 couplings, out to 7.9 Å, which take in those of longer bonds. Of the couplings, 3 are too small to tell from none, and taken as none. The fit misses the energies by 0.06 meV per spin, where those energies span 2.1 meV per spin. So large a misfit could hide weak couplings that matter, so the results are rough.", "All of one atom's couplings add up to: Cu +1.35 meV. In such a sum each counts as positive where it favours this order. In the model, parallel spins lie 2.0 meV per spin above this order, with the structure held.", "Cooled in UppASD, the model ends in a spiral or canted state, 0.07 meV per spin below this order. That gain is 9.9% of the cooled state's energy. In that state the Cu–Cu pairs at 7.50 Å that are parallel in this order have a mean cosine of −0.22, and the Cu–Cu pairs at 7.50 Å that are opposed in this order have a mean cosine of −0.22. The gain is under twice what the fit misses its own energies by, so it doesn't show which state is really lower.", "In a classical Monte Carlo (UppASD) the cooled state orders at 1.3 K, against 5.8 K in mean field. Since that state isn't the collinear order that was calculated, neither of its temperatures is given as a value. In one direction its order has next to no stiffness, since its layers or chains are hardly coupled or since couplings cancel, and a lone layer or chain of such spins never quite orders. So the Monte Carlo's figure is only an estimate: the temperature at which the order spreads across the finite sample that was simulated, or across one of its layers. Whether and where the real crystal orders would depend on its anisotropy and on quantum fluctuations, which are left out."]}, "run_times": {"this_property": ["r²SCAN+U+rVV10 single point, 12 runs (spin-polarised): from 26 s (28 atoms, 24 k-points) to 81 s (56 atoms, 12 k-points) on 16 vCPUs (AMD EPYC), summing to 11 min.", "UppASD, classical Heisenberg Monte Carlo temperature scan with the model's ground state (8 spins and 24 couplings per cell, supercells of some thousands of spins): 2.4 min on 16 vCPUs (AMD EPYC).", "Together these used 3.5 vCPU-hours."]}}